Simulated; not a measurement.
{"property": "capture of carriers at a defect's level", "host": "monoclinic HfO₂", "formula": "HfO2", "space_group": "P2_1/c", "defect": "Nb on a site of Hf next to an interstitial O", "symbol": "Nb_Hf–O_i", "level": "(+2/+1)", "method": "Every value is calculated by DFT, and not measured, in our plane-wave PAW DFT code. Each is under its method's name: the screened hybrid HSE06; DD-r²SCAN, which is r²SCAN with a share of 1/ε∞ = 0.22 of unscreened exact exchange; the middle-range hybrid HISS; or plain r²SCAN, whose gap is too narrow. The cell has 144 sites, on r²SCAN's lattice, with one mean-value k-point and smooth cutoffs centred on 510 eV (HSE06 and HISS) and 540 eV (DD-r²SCAN and r²SCAN). Each charge's start came from a search of many sites, shapes and spins in r²SCAN and HSE06, on an earlier build, or from further HSE06 relaxations that bettered it. HSE06 relaxed those starts. To find two states that a downhill path joins, one charge's structure is then given the other charge and relaxed. Each method relaxed both states at those spins, and followed each along the line through the minima, with closed shells kept unpolarised. Lower electronic states were searched for at both minima's structures, and not at the other points. The points take a looser SCF tolerance than the default, which moved a test's energy by under 0.2 meV. Where the carrier leaves its orbital on the defect, the difference of the two curves is extended as a straight line. Levels have Kumagai and Oba's correction (Phys. Rev. B 89, 195205), and count from that method's own band edges. The ions beyond the cell are added, as a second vibration that a point charge displaces, to the relaxation energies, Huang–Rhys factors, light, barriers and cross-sections. Cross-sections follow Alkauskas, Yan and Van de Walle (Phys. Rev. B 90, 075202), on each method's anharmonic curves. All take HSE06's electron–phonon coupling with the bands within 26 meV of the edge, uncorrected for the cell's charge, and a point charge's Sommerfeld factor at HSE06's harmonic mean mass. That analysis is by our own code. There is no spin–orbit coupling, dispersion term, vibrational entropy or narrowing of the gap by vibrations.", "lab_check": {"result": "This kind missed most of the marks that were set before it was compared with measurements. Only its levels passed. The figures are HSE06's, mostly for Si, Ge and GaN, and no gate oxide or silicon nitride was checked.", "levels": "Passed in HSE06 and DD-r²SCAN, and missed in the other two. 55 of 57 were found, and missed by 0.13 eV on average (10% of the gap), and by up to 0.67. DD-r²SCAN's missed by 0.13, HISS's by 0.18 and r²SCAN's by 0.28. Differences within a host missed by 0.14 eV, which is 90% of their mean size, though those over 0.2 eV had the right sign in 93% of pairs. The only three in oxides (Ga₂O₃ and ZnO) were all about 0.4 eV too shallow (34 to 71% of their depth). HSE06's gaps of GaN and AlN are 8% too narrow, and the other hybrids' 5 to 16% too wide. Oxides' gaps may be further off.", "relaxation_energies": "Missed. 20 were too large by 0.17 eV on average (53% of the measured mean), as an offset and not a factor, and the other hybrids' were larger still. In GaN about 0.07 eV of that comes from how the measured ones are defined. Changes within a host were good to 28%, and those over 0.1 eV had the right sign in 96% of pairs. Ten phonon energies were 37% too low, largely as they leave out the ions beyond the cell.", "light": "Missed. All 16 energies were too low, by 0.45 eV on average (17%; DD-r²SCAN's missed by 12% and HISS's by 11%) and by up to 1.3 in ZnO, though changes over 0.2 eV within a host all had the right sign. Ten widths in GaN were within 11% on average, but their order was unreliable.", "cross_sections": "Missed badly. 30 of 44 got a value. The 16 that release under three times their relaxation energy were off by a median factor of 10, and by up to 10⁵. The other 14 were off by a median factor of about 6,000, and by up to 10¹⁰ or more, nearly all too low, as were all 7 at attractive centres.", "barriers": "Missed. The cross-sections' own had a value for only 11, which missed by 0.02 eV on average, or as much as their size. Of the 16 classical barriers on the curves, 8 were under 0.1 eV, and the rest were 0.12 to 2.3 eV. So a high barrier or a small cross-section here doesn't show that the real capture is slow."}, "known_error": "A random sample, of 69 levels of 25 defects, was repeated in HSE06 in a cell about twice as large, at one k-point. In gaps over 2 eV the levels moved by 0.3% of the gap on average, the relaxation energies by 1.5% of their mean and the barriers by 5% of theirs. In narrower gaps those were 1.3%, 7% and 27%, the last mostly in a few cases. Cross-sections typically moved under twofold, but at worst by over 10⁵ (in Ge). By the later, fuller set of those repeats, about one in nine distances between the minima, and one in seven Huang–Rhys factors, moved by 10% or more. Searching 26 crossings in all coordinates changed their barriers by about 20% of their mean, and lowered 5 by over 0.1 eV. In a small cell, VASP's HSE06 repeated 172 sums of the two relaxation energies to 0.3% of their mean in the wider gaps, and to 0.5% in the narrower. In one more it ended in another electronic state, and was 55% higher. A barrier that rests on an extended curve is rough. Searching 61 defects again, with three times the random moves, found a lower state at 7 of their 183 stable charges (4%).", "definitions": "Q is the mass-weighted distance along the straight line from the higher charge's minimum (x = 0) to the lower's (x = 1). A charge's relaxation energy is its energy at the other's structure above its own minimum. Its phonon energy is from the cell's curvature along Q about that minimum, and its Huang–Rhys factor counts the phonons in its relaxation. A barrier on the curves is the least classical energy at which the two states meet, with the carrier at its band's edge. Tunnelling or a crossing off the line can make a real activation energy far lower, and a repulsive centre's field adds to it. Marcus's is (released − λ)²/4λ, for the mean relaxation energy λ, where the two are within twofold. A capture is inverted if it releases more than the final charge's relaxation energy. Light's energies are vertical ones, between the level and that band's edge. They're given where they lie in the gap and both charges keep the carrier on the defect, and don't show that it glows. A width is at half height, for a Gaussian. It takes one vibration along the line for all those in the cell, and so is narrower than they would give wherever soft and stiff ones both take part. A cross-section is for direct capture by many phonons alone, into one final structure, and is the coefficient over √(3kT/m), with the density-of-states mass. It leaves out capture through excited or hydrogen-like states, other vibrations, Auger capture and light, so a real one can be far larger. The carrier is taken to be in its band, though many oxides trap holes by themselves. A host's atom between the sites, with an empty site beside it, has sometimes just swung aside by about 1 Å, with its bonds whole. A small v is a vacancy.", "notes_with_values_in_HSE06_unless_they_name_another_method": ["In this host HSE06 traps a hole with no defect, about 0.11 eV from its band's edge. So a defect binds one only by as much as its level is deeper than that.", "Some of these results are doubtful; see the notes after them."], "band_gap_eV": {"HSE06": 5.72, "DD-r²SCAN": 6.58, "HISS": 6.58, "r²SCAN": 4.59}, "level_above_valence_band_eV": {"HSE06": 1.02, "DD-r²SCAN": 1.42, "HISS": 1.43, "r²SCAN": 0.32}, "distance_between_the_minima_u½Å": {"HSE06": 4.1, "DD-r²SCAN": 4.18, "HISS": 4.12, "r²SCAN": 6.43}, "longest_move_of_an_atom_Å": {"HSE06": 0.45, "DD-r²SCAN": 0.45, "HISS": 0.43, "r²SCAN": 0.92}, "part_of_each_relaxation_energy_from_ions_beyond_the_cell_eV": 0.28, "states": [{"charge": 2, "net_spin_μB": 1, "structure_in_HSE06": "One O lies between the sites, with 1 O at 1.35 Å and 3 Hf at 2.18 to 2.78 Å. One Nb lies on a 7-fold site of Hf, with 7 O at 1.91 to 2.17 Å. Those two atoms are 2.99 Å apart.", "relaxation_is_a_rough_one_from_an_extended_curve_in": "HSE06 and r²SCAN", "relaxation_energy_eV": {"HSE06": 1.44, "DD-r²SCAN": 1.47, "HISS": 1.64, "r²SCAN": 1.31}, "phonon_energy_meV": {"HSE06": 27, "DD-r²SCAN": 28, "HISS": 29, "r²SCAN": 26}, "Huang_Rhys_factor": {"HSE06": 46.0, "DD-r²SCAN": 46.0, "HISS": 51.0, "r²SCAN": 43.0}}, {"charge": 1, "net_spin_μB": 0, "structure_in_HSE06": "One O lies between the sites, with 1 O at 1.45 Å and 3 Hf at 2.10 to 2.77 Å. One Nb lies on a 7-fold site of Hf, with 7 O at 1.91 to 2.24 Å. Those two atoms are 2.84 Å apart.", "relaxation_energy_eV": {"HSE06": 1.5, "DD-r²SCAN": 1.56, "HISS": 1.63, "r²SCAN": 1.42}, "phonon_energy_meV": {"HSE06": 33, "DD-r²SCAN": 33, "HISS": 34, "r²SCAN": 30}, "Huang_Rhys_factor": {"HSE06": 40.0, "DD-r²SCAN": 42.0, "HISS": 43.0, "r²SCAN": 41.0}}], "electron_capture": {"reaction": "Nb_Hf–O_i(+2) + e⁻ → Nb_Hf–O_i(+1)", "centre": "attractive", "energy_released_eV": {"HSE06": 4.7, "DD-r²SCAN": 5.16, "HISS": 5.14, "r²SCAN": 4.26}, "barrier_on_the_curves_eV": {"HSE06": "over 2.5", "DD-r²SCAN": "over 2.5", "HISS": "over 2.5", "r²SCAN": "over 2.5"}, "Marcus's_barrier_eV": {"HSE06": 1.77, "DD-r²SCAN": 2.18, "HISS": 1.88, "r²SCAN": 1.54}, "emitted_light_eV": {"HSE06": 3.2, "DD-r²SCAN": 3.59, "HISS": 3.51, "r²SCAN": 2.85}, "its_width_at_0_K_eV": {"HSE06": 0.48, "DD-r²SCAN": 0.49, "HISS": 0.5, "r²SCAN": 0.39}, "doubts_on_the_cross_section": "In HSE06 the capture releases over three times its relaxation energy, where one vibration gives far too little, and other routes usually take over. An attractive centre often captures much faster through its hydrogen-like states.", "direct_multiphonon_cross_section_at_300_K_cm²": {"HSE06": "under 1e-24", "DD-r²SCAN": "under 1e-24", "HISS": "under 1e-24"}, "in_HSE06": {"coupling_eV_per_u½Å": 0.017, "coupling_taken_at": "Nb_Hf–O_i(+2)", "Sommerfeld_factor_at_300_K": 21.0}}, "hole_capture": {"reaction": "Nb_Hf–O_i(+1) + h⁺ → Nb_Hf–O_i(+2)", "centre": "repulsive", "energy_released_eV": {"HSE06": 1.02, "DD-r²SCAN": 1.42, "HISS": 1.43, "r²SCAN": 0.32}, "barrier_rests_on_an_extended_curve_in": "HSE06, DD-r²SCAN, HISS and r²SCAN", "barrier_on_the_curves_eV": {"HSE06": 0.04, "DD-r²SCAN": 0.0, "HISS": 0.02}, "Marcus's_barrier_eV": {"HSE06": 0.03, "DD-r²SCAN": 0.0, "HISS": 0.01, "r²SCAN": 0.2}, "absorbed_light_that_frees_the_carrier_eV": {"HSE06": 2.52, "DD-r²SCAN": 2.99, "HISS": 3.07, "r²SCAN": 1.74}, "direct_multiphonon_cross_section_at_300_K_cm²": {"HSE06": 8.7e-18, "DD-r²SCAN": 3.4e-17, "HISS": 1.9e-17}, "its_range_among_the_hybrids_in_decades": 0.6, "in_HSE06": {"coupling_eV_per_u½Å": 0.021, "coupling_taken_at": "Nb_Hf–O_i(+2)", "Sommerfeld_factor_at_300_K": 0.0014, "coefficient_at_300_K_cm³_per_s": 5.7e-11, "cross_section_cm²": {"150 K": 8.8e-19, "450 K": 2.5e-17}, "its_activation_energy_near_300_K_eV": 0.07}}, "agreement_between_methods": {"the_level_lies": {"in the gap's lower half": "HSE06, DD-r²SCAN, HISS and r²SCAN"}, "the_lower_barrier_on_the_curves_is": {"the hole's": "HSE06, DD-r²SCAN, HISS and r²SCAN"}, "the_electron's_capture_is": {"inverted": "HSE06, DD-r²SCAN, HISS and r²SCAN"}, "the_hole's_capture_is": {"not inverted": "HSE06, DD-r²SCAN, HISS and r²SCAN"}, "range_of_λ_among_the_hybrids_as_percent_of_its_mean": 11}, "atoms_in_HSE06": {"orbital_that_takes_the_carrier": "By Löwdin's projections at x = 0.5 and one k-point, which can make like atoms differ, it has 42% on O1 (mostly p), 16% on O2 (mostly p), 14% on O10 (mostly p) and 13% on O9 (mostly p), and 2% on the half of the atoms that is furthest from the defect.", "bonds_and_near_distances_that_change_most_Å_from_+2_to_+1": ["Hf3–O1 2.784 → 2.212", "O1–O9 2.20 → 2.54", "Hf2–O1 2.595 → 2.772", "O1–Nb1 2.992 → 2.841", "Hf3–O14 2.041 → 2.139", "O1–O2 1.350 → 1.447", "Hf4–O12 2.286 → 2.203"], "columns": "atom | place at x = 0, in Å from the defect's middle | move to x = 1, in Å | moments at x = 0 and 1, in μB | Bader charges likewise", "nearest_atoms": ["Nb1 | 0.74 1.24 0.38 | -0.07 -0.01 0.03 | 0.00 0.00 | 2.93 2.94", "O1 | -0.74 -1.24 -0.38 | -0.24 0.35 -0.13 | 0.52 0.00 | -0.32 -0.68", "O2 | -0.98 0.00 0.11 | -0.24 0.27 0.22 | 0.17 0.00 | -0.62 -0.74", "O3 | -0.59 2.44 1.05 | 0.04 0.11 -0.01 | 0.00 0.00 | -1.26 -1.25", "O4 | 2.13 2.24 -0.56 | -0.03 -0.02 0.02 | 0.00 0.00 | -1.32 -1.33", "O5 | 1.17 -0.25 1.68 | -0.03 -0.01 -0.01 | 0.00 0.00 | -1.34 -1.34", "O6 | 1.71 2.17 1.96 | -0.02 -0.01 0.01 | 0.00 0.00 | -1.36 -1.36", "O7 | -0.16 1.77 -1.41 | 0.02 -0.04 0.01 | 0.01 0.00 | -1.31 -1.31", "O8 | 1.63 -0.32 -0.84 | 0.01 -0.04 0.00 | 0.00 0.00 | -1.37 -1.38", "Hf1 | -2.48 -1.62 0.88 | 0.08 0.04 -0.01 | 0.00 0.00 | 2.76 2.77", "O9 | -0.75 -2.75 1.23 | 0.04 0.02 0.00 | 0.18 0.00 | -1.25 -1.34", "O10 | -0.70 -0.68 -2.63 | 0.09 0.06 -0.19 | 0.08 0.00 | -1.31 -1.34", "O11 | -0.22 -3.41 -1.53 | -0.03 0.07 0.03 | 0.00 0.00 | -1.34 -1.35", "Hf2 | 0.94 -1.87 -2.25 | -0.02 0.02 -0.03 | 0.00 0.00 | 2.79 2.79", "O12 | -3.36 -0.44 -0.82 | -0.12 0.02 0.00 | 0.00 0.00 | -1.41 -1.40", "Hf3 | -1.95 0.75 -1.90 | 0.05 -0.11 0.08 | 0.01 0.00 | 2.78 2.79", "O13 | -1.59 -0.80 2.62 | -0.03 -0.06 0.10 | 0.01 0.00 | -1.36 -1.36", "Hf4 | -4.57 1.10 0.36 | 0.01 0.00 0.00 | 0.00 0.00 | 2.78 2.78", "O14 | -2.57 2.16 -3.24 | 0.01 -0.04 0.02 | 0.00 0.00 | -1.39 -1.41", "O15 | -0.30 -0.01 -5.20 | 0.04 -0.03 -0.09 | 0.00 0.00 | -1.35 -1.35"]}, "curves_in_HSE06": {"columns": "x | Q in u½Å | the cell's energy in eV above its own minimum, of Nb_Hf–O_i(+2) | of Nb_Hf–O_i(+1). Brackets mark a point that the curve leaves out, as one charge's electrons are changing their state there or before it, and a dash one that wasn't obtained.", "points": ["-1.18 | -4.82 | 2.609 | 5.702", "-0.89 | -3.63 | 1.416 | 4.074", "-0.60 | -2.47 | 0.622 | 2.857", "-0.32 | -1.33 | 0.169 | 1.966", "0.00 | 0.00 | 0.000 | 1.217", "0.25 | 1.03 | 0.086 | 0.768", "0.50 | 2.05 | 0.320 | 0.395", "0.75 | 3.08 | 0.667 | 0.116", "1.00 | 4.10 | (1.073) | 0.000", "1.29 | 5.28 | (1.437) | 0.220", "1.46 | 5.98 | – | 0.639", "1.65 | 6.75 | – | 1.447", "1.82 | 7.46 | – | 2.656"]}, "host_crystal": {"primitive_cell_Å": ["5.1136 0.0000 -0.0068", "0.0000 5.1816 0.0000", "-0.8647 0.0000 5.2237"], "supercell_matrix": [[-1, 2, -1], [1, 2, 1], [2, -1, -1]], "nearest_image_Å": 12.4, "means_over_directions_in_r²SCAN": {"optical_permittivity": 4.55, "static_permittivity": 17.6, "mean_longitudinal_optical_phonon_meV": 83}, "masses_of_one_band_and_valley_in_HSE06": {"electron": {"density_of_states": 1.6, "harmonic_mean": 1.3}, "hole": {"density_of_states": 3.1, "harmonic_mean": 2.7}}}, "notes_on_the_results": {"notes_with_values_in_HSE06_unless_they_name_another_method": ["This Nb_Hf–O_i(+1) lies 0.36 eV above the lowest that was found at that charge, which is no longer the defect as it's named. The level between the two charges' lowest states is at 0.66 eV from the valence band's edge.", "In the search for starts this pair at +2 and +1 lay above its separated parts at every Fermi level, so there it isn't bound, and would last only while they can't move.", "In DD-r²SCAN and HISS the carrier changes its orbital on the defect between the minima. The curves keep to one orbital, so barriers beyond that change are less sure.", "In r²SCAN an atom ended over 0.25 Å from its start, so the values are for another structure than HSE06's.", "In r²SCAN an atom moves by over 0.6 Å, so one straight vibration describes the change only roughly.", "The search's lowest states of these two charges lie on different sites, so the level between those needs a change of site."]}, "run_times": ["HSE06 relaxation and search for lower electronic states in our DFT code, 4 runs (145 atoms): 29 to 45 s each on one H100.", "HSE06 in our DFT code: both charges' relaxations, the points of both curves, and the searches for lower electronic states (145 atoms): 208 s on one H100.", "HSE06 relaxation of the perfect supercell, and band edges in the primitive cell, in our DFT code (144 atoms): 19 s on one H200.", "HSE06 electron–phonon couplings with the band edges in our DFT code (145 atoms): 156 s on one H100.", "DD-r²SCAN in our DFT code: both charges' relaxations, the points of both curves, and the searches for lower electronic states (145 atoms): 434 s on one H100.", "DD-r²SCAN relaxation of the perfect supercell, and band edges in the primitive cell, in our DFT code (144 atoms): 17 s on one H200.", "HISS in our DFT code: both charges' relaxations, the points of both curves, and the searches for lower electronic states (145 atoms): 294 s on one H100.", "HISS relaxation of the perfect supercell, and band edges in the primitive cell, in our DFT code (144 atoms): 49 s on one H200.", "r²SCAN in our DFT code: both charges' relaxations, the points of both curves, and the searches for lower electronic states (145 atoms): 1,651 s on 32 vCPUs (Intel Xeon 6975P-C).", "r²SCAN relaxation of the perfect supercell, and band edges in the primitive cell, in our DFT code (144 atoms): 20 s on 32 vCPUs (AMD EPYC)."]}